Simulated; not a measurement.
{"formula": "SrPd2Sn4", "space_group": "Pnma", "property": "Mössbauer parameters", "of": {"nucleus": "119Sn"}, "method": {"name": "r²SCAN", "program": "dft", "known_error": "In our tests its isomer shifts missed 27 measured ones by 0.12 mm/s on average, and its splittings were typically a quarter off, and too large for tin(II)."}, "notes": ["The parameters are for atoms at rest. Velocities are for the γ ray of 23.87 keV. The splitting has the sign of eQVzz, for the excited level's tabulated quadrupole moment Q of −132 mb (Stone, IAEA, INDC(NDS)-0833, 2021). A site's number counts its element's sites in the structure's order.", "The isomer shift is against CaSnO₃ or SnO₂, from the density at the nucleus by a straight line that is fitted to the measured shifts of 27 sites. How well it ranks similar crystals hasn't been tested.", "Spin–orbit coupling is left out, which can move the gradients at and beside Sn. In our tests it moved some heavy elements' by next to nothing, and Bi's in Bi₂Se₃ by over half.", "Where the asymmetry is near 1, the signs and Vzz's axis say little."], "values": {"sites": {"Sn1": {"isomer_shift_mm_per_s": 2.49, "quadrupole_splitting_mm_per_s": 0.53, "Vzz_1e21_V_per_m2": -6.04, "asymmetry": 0.61, "Vzz_axis": "towards a neighbouring Pd"}, "Sn2": {"isomer_shift_mm_per_s": 2.17, "quadrupole_splitting_mm_per_s": -1.12, "Vzz_1e21_V_per_m2": 13.4, "asymmetry": 0.25, "Vzz_axis": "at 89° to its shortest bond (to Pd)"}, "Sn3": {"isomer_shift_mm_per_s": 2.21, "quadrupole_splitting_mm_per_s": -0.71, "Vzz_1e21_V_per_m2": 7.68, "asymmetry": 0.85, "Vzz_axis": "at 84° to its shortest bond (to Pd)"}, "Sn4": {"isomer_shift_mm_per_s": 2.17, "quadrupole_splitting_mm_per_s": -1.01, "Vzz_1e21_V_per_m2": 12.2, "asymmetry": 0.06, "Vzz_axis": "at 87° to its shortest bond (to Pd)"}}, "mean_isomer_shift_mm_per_s": 2.26}, "structure": {"cell": {"a": 18.909, "b": 4.618, "c": 7.442}, "sites": [["Sr", "4c", 0.1431, 0.25, 0.0192], ["Pd", "4c", 0.2122, 0.25, 0.5372], ["Pd", "4c", 0.4663, 0.25, 0.746], ["Sn", "4c", 0.065, 0.25, 0.4789], ["Sn", "4c", 0.3053, 0.25, 0.2353], ["Sn", "4c", 0.3186, 0.25, 0.8265], ["Sn", "4c", 0.4678, 0.25, 0.3658]], "relaxed_in": "r²SCAN", "starting_structure": "a calculated one from the Alexandria database"}, "ground_state": {"method": "r²SCAN", "program": "dft", "energy_above_hull_meV_per_atom": 25, "magnetic_order": "none"}, "notes_on_the_results": {"notes": ["By Löwdin's projections, Sn2's valence shell holds 1.41 s and 2.64 p electrons, of which the p orbital along the axis of Vzz holds 0.78 electrons, and the two across it 0.93 each on average; Sn3's valence shell holds 1.43 s and 2.60 p electrons, of which the p orbital along the axis of Vzz holds 0.81 electrons, and the two across it 0.90 each on average; Sn4's valence shell holds 1.41 s and 2.61 p electrons, of which the p orbital along the axis of Vzz holds 0.78 electrons, and the two across it 0.92 each on average. These counts move charge from anions to cations, so they compare only between sites with like neighbours, and to about 0.03 electron. In our tests an imbalance of under 0.2 electron followed the gradient poorly. In a few test crystals an s electron was worth about +3.6 mm/s of shift, and a p electron −0.4."]}, "run_times": {"this_property": ["r²SCAN single point with electric field gradients, 2 runs (28 atoms): 31 s (100 k-points) and 54 s (160 k-points) on 16 vCPUs (Intel Xeon).", "r²SCAN single point (28 atoms, 140 k-points): 75 s on 16 vCPUs (Intel Xeon).", "Together these used 43 vCPU-minutes."]}}